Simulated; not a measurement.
{"subject": "A step of wet etching: the Si–H bond of Si(GeH₃)₂F–H, attacked in water by water, with 3 further water molecules", "context": "The cluster is a free molecule that stands for one site of SiGe, with no lattice to hold it. The etchant is met in rinses and every aqueous bath. Clusters and etchants are crossed systematically, so this needn't be a workable etch, and one step's rate isn't a film's etch rate.", "cluster_smiles": "F[Si:1]([GeH3])([GeH3])[H:2]", "etchant_smiles": "[OH2:3]", "numbered_atoms": "1 is the centre, 2 leaves it, and 3 or an atom like it attacks. Protons on N, O, S and halogens are free to move, so the names are of the starting forms.", "total_charge": 0, "method": {"search": "A learned potential (OrbMol-v2), with a correction for the solvent that we fitted to DFT, searched at random for the complexes, intermediates and saddles, with protons passing directly or by way of the other molecules. It kept only paths on which the named etchant breaks the named bond, though a water may bind the centre too, and which leave the cluster's other bonds whole. So an attack by another of the molecules, on another bond or on a capping group may be faster. Most of that search ran on a quicker network that we taught to copy the potential, which then refined the lowest. All structures are closed shells, so no path by way of radicals, or of the solid's own electrons and holes, was searched.", "structures_and_vibrations": "B3LYP-D4 in PySCF, in a C-PCM continuum of water with SMD's radii (but at least 2 Å for metals), then converged the lowest candidates, followed each saddle downhill to both its ends by relaxations in short steps, and gave the vibrations, by differences of its forces. Its basis is def2-SVP on H to F, and def2-TZVP on heavier atoms without the main groups' f functions, with diffuse functions on N, chalcogens and halogens. Every structure, vibration and energy here is from DFT or beyond. ", "energies": "Final energies are single points by PySCF, in the def2-TZVPD basis with density fitting, in SMD's continuum of water at 25 °C, with SMD18's radii for Br and I and at least 2 Å for each metal. Elements past Kr have def2's scalar-relativistic core potentials, and there is no other relativity, no spin–orbit coupling and no counterpoise correction. The second continuum is C-PCM, with 1.2 times the van der Waals radii (1.32 Å for H, and at least 2.4 Å for metals) and no surface tensions. The values in a vacuum are on the same structures. There most ions with two or more negative charges don't bind their last electrons, which only the basis holds in. CCSD(T) is a composite estimate of its basis limit in a vacuum, with ωB97M-V's solvation energy added: Hartree–Fock in quadruple zeta, MP2's correlation extrapolated from triple and quadruple zeta (both by PySCF), and Psi4's DLPNO-CCSD(T) less its local MP2 in triple zeta, with its normal cut-offs, but for a tight one on pairs and looser ones on triples. The bases are jun-cc-pV(n+d)Z for H, B to F and Al to Cl, cc-pwCVnZ for the d block, and aug-cc-pwCVnZ less its highest diffuse shell for the heavier p block, with core potentials from Cu on. The d block's outer cores and the heavier p block's d shells are correlated, and other cores are frozen. On 14 small reactions of ours, the local approximation was 0.014 eV (0.6% of their mean size) from canonical CCSD(T) on average, and at most 0.04 eV (3%), and bound every complex a little too weakly.", "charges_and_bond_orders": "Charges, Wiberg's bond orders (both in intrinsic atomic orbitals) and frontier levels are ωB97M-V's in SMD. Atoms are numbered by their lines in that point's own structure, and angles are in degrees.", "free_energies": "A free energy adds to each method's energy the zero-point and thermal terms of a rigid rotor and harmonic oscillator, with Grimme's free-rotor entropy for soft modes, at 1 mol/L. Each state is the lowest arrangement that was found for it, with no symmetry number or entropy of conformers, so values are for one bond. Changes of conformer and of hydrogen bonds, the moves of protons away from an intermediate's centre or within the reactants' and products' complexes, and a metal's uptake of water are all taken to be fast.", "barriers_and_rates": "The barrier is the largest rise in free energy along the path, from the separate reactants, their complex, or any intermediate that is reached before that rise's top. B3LYP-D4, with estimated thermal terms, judges which minima off the path are so reached. But where such a minimum seemed deep enough to raise the barrier, and its way in lay within about 30 kJ/mol of that top, ωB97M-V at 25 °C settles it for all methods. Every method's barrier is along the path that is lowest by ωB97M-V, which needn't be its own lowest. Rates are Eyring's, with no tunnelling or recrossing. The continuum is that of pure water at 25 °C at every temperature, which is a rough stand-in for a hot or concentrated bath, and its own entropy is counted in the energy. Bringing molecules together costs a gas's entropy here, so a barrier from the separate reactants probably grows too fast with temperature, by roughly 15 kJ/mol in 100 K, and these rates give no reliable activation energy."}, "known_errors": "These calculations missed their check against measurements, in every method. On 31 measured rates of molecules in water, ωB97M-V's barriers are 13 kJ/mol (17%) off on average, which is over a hundredfold in rate. It orders 49 of 53 clearly different pairs of molecules' rates rightly, but its differences are about as far off as the measured ones are large. Against 19 etch rates of Si, Ge and their compounds, each taken as one site's barrier, it's 27 kJ/mol (30%) off, and orders only 16 of 21 clear pairs rightly, so it doesn't predict selectivities. Its 22 activation energies are 30 kJ/mol (51%) too low on average. No molecule tested an oxidation, fluoride's attack on Si, or any bond of Si or Ge but Si–O, and nothing tested HfO₂, ZrO₂, a low-k film or any III–V compound but AlN. For Si–Si and Si–H bonds, ωB97M-V's barriers are 4 kJ/mol (5%) off on average against five etch rates of silicon, in baths with no oxidant. In our own tests, three new searches in place of the one, with an earlier and less thorough way of following them up, moved 102 barriers by 4 kJ/mol (6%) on average, 13 of them by over 10, and by at most 26. Converging and vibrating the structures again in a triple-zeta basis on every atom moved 21 smaller cases' barriers by 1.2 kJ/mol (1.4%) on average, and by at most 4. The forces leave out the grid's response. Adding it, on a finer grid, moved 34 structures' free energies by 0.3 kJ/mol on average (0.4% of a typical barrier), and by at most 3.", "separate_reactants": {"about": "The zero of every level is the cluster alone at 1 mol/L, and the etchant together with its waters at 13.8 mol/L, which is pure water's 55.3 shared among such clusters, each in the continuum.", "cluster": {"centre": "Si2", "centre's_charge": 0.81, "centre's_neighbours": [{"atoms": "Si2–H5", "group": "H, which leaves", "length_ang": 1.486, "bond_order": 0.92, "charge": -0.15}, {"atoms": "Si2–F1", "group": "F", "length_ang": 1.648, "bond_order": 0.59, "charge": -0.6, "hydrogen_bonds_accepted": 0, "angle_from_the_leaving_atom": 105}, {"atoms": "Si2–Ge3", "group": "GeH₃", "length_ang": 2.392, "bond_order": 0.97, "charge": 0.21, "angle_from_the_leaving_atom": 111}, {"atoms": "Si2–Ge4", "group": "GeH₃", "length_ang": 2.393, "bond_order": 0.97, "charge": 0.21, "angle_from_the_leaving_atom": 111}], "highest_filled_eV": -9.451, "lowest_empty_eV": 0.925}, "etchant_with_its_waters": {"molecules": "4 H₂O", "highest_filled_eV": -11.552}}, "mechanism": "associative: the centre takes a new group, and the bond breaks afterwards", "lowest_path_found": [{"point": "the reactants' complex", "molecules": "Ge₂SiH₇F + 4 H₂O", "free_energy_at_25_C_kJ_per_mol": {"ωB97M-V": 16.4, "PBE0-D3(BJ)": 19.5, "r²SCAN-D4": 18.4, "LC-ωPBE-D3(BJ)": 17.6, "ωB97M-V in C-PCM": 18.7}, "energy_without_thermal_terms_by_ωB97M-V_kJ_per_mol": -28.6, "centre": "Si2", "centre's_charge": 0.8, "centre's_neighbours": [{"atoms": "Si2–H5", "group": "H, which leaves", "length_ang": 1.48, "bond_order": 0.92, "charge": -0.15}, {"atoms": "Si2–F1", "group": "F", "length_ang": 1.668, "bond_order": 0.55, "charge": -0.62, "hydrogen_bonds_accepted": 0, "angle_from_the_leaving_atom": 102}, {"atoms": "Si2–Ge3", "group": "GeH₃", "length_ang": 2.392, "bond_order": 0.97, "charge": 0.21, "angle_from_the_leaving_atom": 114}, {"atoms": "Si2–Ge4", "group": "GeH₃", "length_ang": 2.391, "bond_order": 0.97, "charge": 0.21, "angle_from_the_leaving_atom": 114}]}, {"point": "saddle 1", "what": "Between the two ends of its descents, Si2–O8 forms, H20 moves from O8 to O9 and H22 moves from O9 to O6.", "unstable_mode_per_cm": "361i", "that_mode_mostly_changes": ["O9–H22", "O6–H22"], "free_energy_at_25_C_kJ_per_mol": {"ωB97M-V": 63.8, "PBE0-D3(BJ)": 60.7, "r²SCAN-D4": 52.6, "LC-ωPBE-D3(BJ)": 60.1, "ωB97M-V in C-PCM": 69.3}, "energy_without_thermal_terms_by_ωB97M-V_kJ_per_mol": 19.8, "note": "By ωB97M-V, with the thermal terms, it lies under a neighbouring minimum, and so is no barrier from that side.", "centre": "Si2", "centre's_charge": 0.83, "centre's_neighbours": [{"atoms": "Si2–H5", "group": "H, which leaves", "length_ang": 1.485, "bond_order": 0.9, "charge": -0.18}, {"atoms": "Si2–F1", "group": "F", "length_ang": 1.861, "bond_order": 0.35, "charge": -0.66, "hydrogen_bonds_accepted": 1, "angle_from_the_leaving_atom": 85}, {"atoms": "Si2–Ge3", "group": "GeH₃", "length_ang": 2.407, "bond_order": 0.93, "charge": 0.14, "angle_from_the_leaving_atom": 124}, {"atoms": "Si2–Ge4", "group": "GeH₃", "length_ang": 2.395, "bond_order": 0.94, "charge": 0.18, "angle_from_the_leaving_atom": 120}, {"atoms": "Si2–O8", "group": "OH", "length_ang": 1.828, "bond_order": 0.5, "charge": -0.89, "hydrogen_bonds_accepted": 1, "angle_from_the_leaving_atom": 87}], "other_changing_bonds": [{"atoms": "O6–H22", "length_ang": 1.15, "bond_order": 0.48}, {"atoms": "O8–H20", "length_ang": 1.556, "bond_order": 0.18}, {"atoms": "O9–H20", "length_ang": 1.026, "bond_order": 0.66}, {"atoms": "O9–H22", "length_ang": 1.283, "bond_order": 0.36}]}, {"point": "intermediate 1", "what": "an adduct", "molecules": "Ge₂SiH₈OF⁻ + H₃O⁺ + 2 H₂O", "free_energy_at_25_C_kJ_per_mol": {"ωB97M-V": 70.5, "PBE0-D3(BJ)": 65.5, "r²SCAN-D4": 59.2, "LC-ωPBE-D3(BJ)": 67.2, "ωB97M-V in C-PCM": 80.4}, "energy_without_thermal_terms_by_ωB97M-V_kJ_per_mol": 17.8, "centre": "Si2", "centre's_charge": 0.86, "centre's_neighbours": [{"atoms": "Si2–H5", "group": "H, which leaves", "length_ang": 1.49, "bond_order": 0.9, "charge": -0.18}, {"atoms": "Si2–F1", "group": "F", "length_ang": 1.783, "bond_order": 0.41, "charge": -0.69, "hydrogen_bonds_accepted": 0, "angle_from_the_leaving_atom": 89}, {"atoms": "Si2–Ge3", "group": "GeH₃", "length_ang": 2.403, "bond_order": 0.93, "charge": 0.15, "angle_from_the_leaving_atom": 120}, {"atoms": "Si2–Ge4", "group": "GeH₃", "length_ang": 2.405, "bond_order": 0.93, "charge": 0.16, "angle_from_the_leaving_atom": 122}, {"atoms": "Si2–O8", "group": "OH", "length_ang": 1.888, "bond_order": 0.44, "charge": -0.85, "hydrogen_bonds_accepted": 2, "angle_from_the_leaving_atom": 89}]}, {"point": "saddle 2", "what": "Between the two ends of its descents, Si2–H5 breaks and H18 moves from O7 to H5.", "unstable_mode_per_cm": "989i", "that_mode_mostly_changes": ["O7–H18", "H5–H18"], "free_energy_at_25_C_kJ_per_mol": {"ωB97M-V": 79.6, "PBE0-D3(BJ)": 68.0, "r²SCAN-D4": 56.1, "LC-ωPBE-D3(BJ)": 77.7, "ωB97M-V in C-PCM": 84.2}, "energy_without_thermal_terms_by_ωB97M-V_kJ_per_mol": 42.6, "centre": "Si2", "centre's_charge": 1.06, "centre's_neighbours": [{"atoms": "Si2–H5", "group": "H, which leaves", "length_ang": 1.764, "bond_order": 0.37, "charge": -0.28}, {"atoms": "Si2–F1", "group": "F", "length_ang": 1.714, "bond_order": 0.48, "charge": -0.65, "hydrogen_bonds_accepted": 0, "angle_from_the_leaving_atom": 177}, {"atoms": "Si2–Ge3", "group": "GeH₃", "length_ang": 2.396, "bond_order": 0.91, "charge": 0.16, "angle_from_the_leaving_atom": 86}, {"atoms": "Si2–Ge4", "group": "GeH₃", "length_ang": 2.395, "bond_order": 0.91, "charge": 0.17, "angle_from_the_leaving_atom": 81}, {"atoms": "Si2–O8", "group": "OH", "length_ang": 1.697, "bond_order": 0.69, "charge": -0.87, "hydrogen_bonds_accepted": 1, "angle_from_the_leaving_atom": 85}], "other_changing_bonds": [{"atoms": "H5–H18", "length_ang": 1.019, "bond_order": 0.38}, {"atoms": "O7–H18", "length_ang": 1.218, "bond_order": 0.43}]}, {"point": "the products' complex", "molecules": "Ge₂SiH₇OF + H₂ + 3 H₂O", "free_energy_at_25_C_kJ_per_mol": {"ωB97M-V": -64.8, "PBE0-D3(BJ)": -59.6, "r²SCAN-D4": -70.0, "LC-ωPBE-D3(BJ)": -62.9, "ωB97M-V in C-PCM": -64.4}, "energy_without_thermal_terms_by_ωB97M-V_kJ_per_mol": -81.9, "centre": "Si2", "centre's_charge": 1.18, "centre's_neighbours": [{"atoms": "Si2–H5", "group": "H₂, which leaves", "length_ang": 4.249, "bond_order": 0, "charge": 0.0}, {"atoms": "Si2–F1", "group": "F", "length_ang": 1.643, "bond_order": 0.59, "charge": -0.59, "hydrogen_bonds_accepted": 0}, {"atoms": "Si2–Ge3", "group": "GeH₃", "length_ang": 2.393, "bond_order": 0.94, "charge": 0.18}, {"atoms": "Si2–Ge4", "group": "GeH₃", "length_ang": 2.398, "bond_order": 0.93, "charge": 0.16}, {"atoms": "Si2–O8", "group": "OH", "length_ang": 1.643, "bond_order": 0.8, "charge": -0.9, "hydrogen_bonds_accepted": 1}], "imaginary_modes_counted_as_real_per_cm": ["66i"]}], "barrier": {"at_25_C_kJ_per_mol": {"ωB97M-V": 79.6, "PBE0-D3(BJ)": 68.0, "r²SCAN-D4": 59.2, "LC-ωPBE-D3(BJ)": 77.7, "ωB97M-V in C-PCM": 84.2}, "range_over_the_methods_kJ_per_mol": 25.0, "that_range_as_percent_of_ωB97M-V's_barrier": 31, "by_ωB97M-V_it_runs": "from the separate reactants to saddle 2", "its_parts_by_ωB97M-V_kJ_per_mol": {"energy_in_a_vacuum": 59.8, "the_continuum": -17.3, "zero_point_energy": -7.7, "thermal_enthalpy": -0.4, "minus_T_times_entropy": 45.1}, "the_same_rise_by_the_structures'_B3LYP-D4_kJ_per_mol": 85.7}, "rates": [{"celsius": 25, "barrier_by_ωB97M-V_kJ_per_mol": 79.6, "log10_of_the_rate_per_second_in_pure_water": {"ωB97M-V": -1.1, "PBE0-D3(BJ)": 0.9, "r²SCAN-D4": 2.4, "LC-ωPBE-D3(BJ)": -0.8, "ωB97M-V in C-PCM": -2.0}}, {"celsius": 80, "barrier_by_ωB97M-V_kJ_per_mol": 88.5, "log10_of_the_rate_per_second_in_pure_water": {"ωB97M-V": -0.2, "PBE0-D3(BJ)": 1.5, "r²SCAN-D4": 2.7, "LC-ωPBE-D3(BJ)": 0.1, "ωB97M-V in C-PCM": -0.9}}, {"celsius": 160, "barrier_by_ωB97M-V_kJ_per_mol": 101.4, "log10_of_the_rate_per_second_in_pure_water": {"ωB97M-V": 0.7, "PBE0-D3(BJ)": 2.1, "r²SCAN-D4": 2.9, "LC-ωPBE-D3(BJ)": 0.9, "ωB97M-V in C-PCM": 0.2}}], "net_reaction": {"about": "That bond's reaction with the neutral reagent, between separate molecules in the continuum with no explicit water, each at 1 mol/L but for water, which is pure. Against eight measured equilibria, ωB97M-V's net reactions are 28 kJ/mol (109%) too favourable for the four in which HF replaces a borate's OH, and 6 (47%) off on average for the rest.", "smiles": "F[SiH]([GeH3])[GeH3] + O >> O[Si](F)([GeH3])[GeH3] + [H][H]", "free_energy_at_25_C_kJ_per_mol": {"ωB97M-V": -77.1, "PBE0-D3(BJ)": -69.0, "r²SCAN-D4": -81.7, "LC-ωPBE-D3(BJ)": -72.7, "CCSD(T)": -74.9, "ωB97M-V in C-PCM": -84.8}, "energy_without_thermal_terms_by_ωB97M-V_kJ_per_mol": -64.9}, "other_saddles_or_held_points": {"about": "These are the structures' own B3LYP-D4 energies, with no thermal terms, above the reactants' complex. None is on the paths above.", "list": [{"between": ["the products' complex", "an adduct"], "is_a_saddle": true, "energy_kJ_per_mol": 79.8, "changing_bonds_ang": ["Si–H 1.71", "H–H 1.05", "O–H 1.55", "O–H 1.18", "O–H 1.03"]}]}, "starts_in_the_search": 9821, "series": ["Si–H, with F or GeH₃ on the centre, in which what changes is the number of GeH₃ groups on the centre", "MF–H with two M′H₃ groups, in which what changes is the elements M and M′", "Si(GeH₃)₂F–H with each etchant"], "structures_ang": {"the separate cluster": ["F -0.341 1.748 -1.459", "Si 0.264 0.346 -0.837", "Ge -1.561 -1.177 -0.564", "Ge 1.387 0.869 1.210", "H 1.224 -0.150 -1.858", "H -1.018 -2.527 -0.054", "H -2.564 -0.625 0.467", "H -2.293 -1.404 -1.901", "H 2.007 -0.420 1.783", "H 0.388 1.438 2.236", "H 2.507 1.903 0.978"], "the reactants' complex": ["F -0.086 -1.010 -3.199", "Si 0.178 -0.774 -1.570", "Ge 2.540 -0.439 -1.393", "Ge -0.694 -2.751 -0.546", "H -0.618 0.445 -1.302", "O 0.909 2.438 0.995", "O -1.806 2.772 0.768", "O -2.219 0.181 1.611", "O 0.433 -0.222 1.031", "H 3.149 -1.370 -0.326", "H 3.235 -0.737 -2.741", "H 2.866 1.017 -1.001", "H -0.858 -3.871 -1.599", "H -2.078 -2.489 0.085", "H 0.248 -3.267 0.559", "H 1.327 2.638 0.144", "H -0.048 2.667 0.878", "H 0.722 0.728 1.077", "H -2.195 3.378 1.417", "H -2.062 1.866 1.072", "H -2.730 -0.386 1.013", "H -1.280 -0.086 1.464", "H 1.065 -0.727 1.563"], "saddle 1": ["F -0.889 1.928 0.615", "Si -0.119 0.816 -0.662", "Ge -1.821 -0.823 -0.201", "Ge -0.624 2.403 -2.384", "H 1.124 0.956 0.138", "O 1.351 -1.471 2.234", "O -0.222 0.517 2.802", "O 0.818 -0.340 -1.724", "O 1.823 -2.052 -0.078", "H -2.305 -1.491 -1.516", "H -3.087 -0.269 0.501", "H -1.315 -1.990 0.684", "H -1.954 3.158 -2.144", "H 0.471 3.492 -2.520", "H -0.735 1.734 -3.777", "H 2.189 -1.258 2.678", "H 0.722 -0.680 2.392", "H -1.041 0.185 3.203", "H -0.512 1.104 2.062", "H 1.450 -1.400 -0.777", "H 0.322 -0.748 -2.451", "H 1.567 -1.701 1.129", "H 2.786 -2.069 -0.204"], "intermediate 1": ["F -2.566 2.122 -1.156", "Si -1.121 1.079 -1.143", "Ge -2.428 -0.875 -1.643", "Ge -0.731 1.608 1.170", "H -0.542 1.897 -2.246", "O 2.382 -1.149 1.772", "O 2.649 0.756 0.172", "O 0.449 0.030 -1.123", "O 0.586 -2.134 0.372", "H -3.888 -0.600 -2.087", "H -2.528 -1.807 -0.406", "H -1.788 -1.748 -2.756", "H -0.324 0.378 2.017", "H 0.418 2.635 1.357", "H -1.970 2.225 1.865", "H 2.555 -0.292 1.173", "H 2.042 -0.842 2.631", "H 1.827 0.562 -0.377", "H 2.483 1.620 0.583", "H 0.460 -1.336 -0.235", "H 0.719 -0.228 -2.018", "H 1.580 -1.640 1.260", "H -0.266 -2.259 0.819"], "saddle 2": ["F -0.739 3.043 -0.417", "Si 0.120 1.566 -0.278", "Ge -1.549 0.162 -1.267", "Ge 2.056 2.207 -1.534", "H 1.075 0.093 -0.096", "O -0.619 -0.524 2.913", "O 0.849 -1.773 1.115", "O 0.173 1.634 1.418", "O -0.447 -3.464 -0.480", "H -2.291 -0.653 -0.180", "H -0.900 -0.868 -2.223", "H -2.627 0.925 -2.073", "H 3.304 2.262 -0.621", "H 1.954 3.576 -2.252", "H 2.343 1.138 -2.614", "H 0.328 -2.416 0.545", "H -0.417 0.319 2.437", "H 0.975 -0.763 0.447", "H 0.239 -1.456 1.849", "H -1.223 -3.872 -0.065", "H -0.810 -2.931 -1.207", "H -0.218 2.448 1.774", "H -1.574 -0.652 2.811"], "the products' complex": ["F -2.498 -1.950 -1.197", "Si -1.059 -1.375 -0.649", "Ge -0.313 -2.882 1.053", "Ge 0.339 -1.122 -2.581", "H 2.531 0.379 0.797", "O 0.662 3.153 1.045", "O -0.223 0.943 2.448", "O -1.357 0.075 0.063", "O -0.766 2.333 -1.129", "H 1.044 -2.401 1.601", "H -0.141 -4.306 0.490", "H -1.327 -2.927 2.215", "H 1.748 -0.669 -2.157", "H 0.459 -2.459 -3.338", "H -0.254 -0.065 -3.535", "H 0.313 3.954 1.466", "H -0.159 2.165 -1.867", "H -0.648 0.537 1.659", "H 0.506 0.344 2.670", "H 0.389 2.409 1.637", "H -1.181 0.927 -0.450", "H -0.205 2.717 -0.406", "H 2.140 0.221 0.163"]}, "run_times": ["search by a learned potential (OrbMol-v2) plus a model of solvation, 4 runs (11 to 23 atoms): 18 to 1,454 s each on 16 vCPUs (AMD EPYC).", "convergence of saddles, with the descents to their ends, by B3LYP-D4 in C-PCM water, in PySCF, 5 runs (23 atoms): 413 to 636 s each on 8 vCPUs (AMD EPYC).", "relaxation of the lowest candidates by B3LYP-D4 in C-PCM water, in PySCF, 5 runs (23 atoms): 59 to 459 s each on 8 vCPUs (AMD EPYC).", "vibrations by B3LYP-D4 in C-PCM water, in PySCF, 7 runs (12 to 23 atoms): 107 to 811 s each on 16 vCPUs (AMD EPYC, Intel Xeon).", "def2-TZVPD single points in PySCF, in four functionals in SMD water, and in ωB97M-V also in C-PCM and a vacuum, 11 runs (2 to 23 atoms): 5 to 780 s each on 4 vCPUs (AMD EPYC, Intel Xeon).", "relaxation of the lowest candidates by B3LYP-D4 in C-PCM water, in PySCF, 5 runs (2 to 12 atoms): 12 to 159 s each on 4 vCPUs (AMD EPYC).", "vibrations by B3LYP-D4 in C-PCM water, in PySCF, 4 runs (2 to 12 atoms): 4 to 245 s each on 4 vCPUs (AMD EPYC, Intel Xeon).", "search by a learned potential (OrbMol-v2) plus a model of solvation, 2 runs (2 to 3 atoms): 10 to 13 s each on 4 vCPUs (AMD EPYC)."]}